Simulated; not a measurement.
{"step": "Al(EtCp)(CH3)2* → Al(EtCp)(CH3)* + CH3*", "abbreviations": {"EtCp": "ethylcyclopentadienyl, C7H9"}, "face": "Ni₂Al₃(10-11)", "about": "Part of a network of reactions for the thermal atomic layer deposition of Ni2Al3 on itself. The slab was cut from the crystal at rev-vdW-DF2's lattice (a = 4.023, c = 4.895 Å), and is 8.5 Å thick, with its lowest 56% of atoms held and Al outermost. In rev-vdW-DF2 it had the lowest surface energy of 27 endings of 9 low-index faces that aren't polar, each in its smallest cell, at chemical potentials midway between those of the film's equilibria with its two neighbouring solids. In rev-vdW-DF2's tests of this slab with Cl, CO and an adatom, a finer k-mesh than the energies' moved an energy of adsorption by up to 0.01 eV (0.9%), a wider cell (where the site was the same) by 0.01 eV (0.9%), and more held layers by 0.04 eV (2.9%), where the percentages are of those energies' mean size.", "method": "Plane-wave PAW DFT in our DFT code. rev-vdW-DF2 made the structures and vibrations, from starts that learned potentials proposed, and r²SCAN+rVV10, optB88-vdW and RPBE are single points on those structures. optB88-vdW is close kin to rev-vdW-DF2, so their agreement shows little, and RPBE has no dispersion, so it binds large fragments too weakly. A star marks what is adsorbed. Each fragment is alone in its cell on a clean face, where a film that grows is crowded and rough. Energies are electronic, with no zero-point energy unless they say so. The slab is Al96Ni48, with its lowest 80 atoms held, in a cell of 1.93 nm² by 27.5 Å, with a dipole correction. Its k-mesh is 2×2 shifted for structures and 3×3 for energies, which are extrapolated from a Gaussian smearing of 0.2 eV. Each energy had a search for lower electronic states. rev-vdW-DF2's also tested for a magnet, and the other methods have spin only where it found one. Wavenumbers are with the slab held still, so by the reduced mass the stretch of a bond to one of its atoms is too low, by up to about half where that atom is much the lighter. Reactants and products are each at their lowest found, and apart, from runs that aren't among those timed here. Free molecules and solids were relaxed in rev-vdW-DF2 too, in cells and meshes of their own, and each method has one cutoff for them and the slab. Atoms count as bonded within 1.22 times the sum of their covalent radii plus 0.1 Å, and hollows of different stacking aren't told apart.", "search": "The learned potential PET-MAD began 18 scans and 40 guesses with the bonds half made, and refined the lowest, which it also tried at 24 other places. Another learned potential climbed from 32 copies of the lowest tops. DFT tried 2 of the lowest paths, and a lower one may exist. Moves between sites and conformers are taken to be faster than the step. One calculator jumped between all these structures, which is the likely cause of any warning on its trajectory's energy.", "known_errors": ["Against 15 barriers of small molecules on Ru, Rh, Ir and NiAl, derived from measurements (three are those of functionals that match molecular beams, one of them RPBE), the mean absolute error was 0.41 eV (46% of the mean size) in rev-vdW-DF2, 0.50 (55%) in r²SCAN+rVV10, 0.35 (39%) in optB88-vdW and 0.16 (18%) in RPBE. On average rev-vdW-DF2 put the 7 from the gas 0.56 eV (77%) too low, the 5 splittings on the surface 0.29 eV (31%) too low and the 3 recombinations 0.28 eV (22%) too high. In rev-vdW-DF2, 29 differences between them of over 0.2 eV (0.87 on average) were 58% off, and 86% had the right sign. So rev-vdW-DF2 missed our pass mark (0.2 eV and 25%, with differences under 50% off and 85% right in sign). RPBE met it. Trends between faces are barely tested. No measured case had a halogen, a precursor or a large ligand, or was on Mo or a silicide.", "In all 26 whole reactions that were checked against tabulated enthalpies (of metal halides, carbonyls and RuO₄), all four methods put the way from the gaseous precursor to the film too far uphill, by a mean 1.6 to 1.9 eV a molecule (47% to 57% of the mean size). Their spread doesn't show this error, and how it's shared among the steps is unknown.", "A random 162 steps were searched again on PET-MAD alone, about three times as hard and from another seed. In rev-vdW-DF2 its top was over 0.1 eV lower (about 14% of a typical barrier) in 24, and that much higher in 11. Only 10 of the lower ones were converged saddles that lead to the products, and those were at most 0.5 eV lower.", "As a test of the program alone, VASP made r²SCAN+rVV10 single points on the same structures for 1099 steps of smaller fragments without spin. Its barriers differed from our DFT code's by a mean 0.004 eV (0.6% of their mean size), and by at most 0.03."], "outcome": "The top is a saddle that was converged on DFT's forces, with a negative curvature along its mode. DFT relaxations from its two sides gave the structures before and after it. Those could stop at 0.05 eV/Å, so either may be a shelf and no true minimum. The saddle's mode hardly changes the reacting Al–C distance, so it's mainly another motion, such as a turn, a slide or an approach to the slab.", "top_above_the_reactants_eV": {"rev-vdW-DF2": 0.19, "r²SCAN+rVV10": 0.23, "optB88-vdW": 0.17, "RPBE": 0.18, "range": "0.06 eV, 31% of their mean size (0.06 eV without RPBE)"}, "top_above_the_free_molecule_eV": {"rev-vdW-DF2": -1.81, "r²SCAN+rVV10": -1.88, "optB88-vdW": -1.88, "RPBE": -0.34, "range": "1.54 eV, 104% of their mean size (0.07 eV without RPBE)", "signs": "agree"}, "reaction_energy_eV": {"rev-vdW-DF2": -0.18, "r²SCAN+rVV10": -0.11, "optB88-vdW": -0.22, "RPBE": -0.22, "range": "0.11 eV, 60% of their mean size (0.11 eV without RPBE)", "signs": "agree"}, "rates": {"about": "By transition-state theory, at kT/h over the highest in free energy of the top and the two sides, with no tunnelling, diffusion or count of equivalent paths. Where two fragments meet, a constant is per site, and is to be multiplied by both coverages. The adsorbate's atoms vibrate harmonically on a rigid slab, with imaginary modes and those under 50 cm⁻¹ raised to that, which understates the entropy of what is loosely bound.", "°C": [200, 300, 400], "forward": {"rev-vdW-DF2_zero_point_change_to_the_top_eV": -0.01, "rev-vdW-DF2_prefactor_over_the_top_at_300_°C_per_s": "7.8e+11", "log10_rate_constant_per_s": {"rev-vdW-DF2": [10.0, 10.4, 10.6], "r²SCAN+rVV10": [9.6, 10.0, 10.3], "optB88-vdW": [10.2, 10.5, 10.7], "RPBE": [10.1, 10.4, 10.7], "range": [0.6, 0.5, 0.4], "range_without_RPBE": [0.6, 0.5, 0.4]}}, "backward": {"rev-vdW-DF2_zero_point_change_to_the_top_eV": 0.03, "rev-vdW-DF2_prefactor_over_the_top_at_300_°C_per_s": "1.9e+12", "log10_rate_constant_per_s": {"rev-vdW-DF2": [8.1, 8.8, 9.3], "r²SCAN+rVV10": [8.3, 9.0, 9.5], "optB88-vdW": [7.8, 8.6, 9.1], "RPBE": [7.7, 8.5, 9.1], "range": [0.6, 0.5, 0.4], "range_without_RPBE": [0.5, 0.4, 0.4]}}, "from_the_gas": {"about": "Of an ideal gas that is trapped at every collision, and then either leaves or takes this step, on 15 sites a nm².", "collisions_per_site_and_s_at_10_Pa": [6600.0, 6000.0, 5500.0], "log10_chance_per_collision": {"rev-vdW-DF2": [0.0, 0.0, 0.0], "r²SCAN+rVV10": [0.0, 0.0, 0.0], "optB88-vdW": [0.0, 0.0, 0.0], "RPBE": [-3.3, -3.9, -4.3], "range": [3.3, 3.9, 4.3], "range_without_RPBE": [0.0, 0.0, 0.0]}}}, "in_rev-vdW-DF2": {"apart": {"Al(EtCp)(CH3)2*": "Al to 4 Al; C to 1 Al (×3)", "Al(EtCp)(CH3)*": "Al to 4 Al; C to 1 Al (×3)", "CH3*": "C to 1 Al"}, "along_the_path": {"before": {"eV_against_the_top_on_the_structures_mesh": -0.12, "parting_Al1–C2_Å": 2.24, "bonded": "Al to 4 Al; C to 1 Al (×4)"}, "top": {"eV_against_the_top_on_the_structures_mesh": 0.0, "parting_Al1–C2_Å": 3.26, "bonded": "Al to 3 Al; C to 1 Al (×3)"}, "after": {"eV_against_the_top_on_the_structures_mesh": -0.2, "parting_Al1–C2_Å": 3.05, "bonded": "Al to 4 Al; C to 1 Al (×3)"}}, "at_the_top": {"bonds_to_the_slab_Å": {"Al1–Al(s)": [2.54, 2.65, 3.12], "C2–Al(s)": [2.02], "C22–Al(s)": [2.06], "C24–Al(s)": [2.18]}, "own_bonds_Å": {"Al1–C6": 1.99, "C10–C14": 1.53, "C14–C17": 1.5, "Al1–C18": 2.26, "C17–C18": 1.4, "Al1–C20": 2.35, "C18–C20": 1.46, "C20–C22": 1.5, "C17–C24": 1.44, "C22–C24": 1.53}, "bader_charge_e": "not given, as its basins were doubtful", "work_function_eV": {"clean": 3.88, "with_it": 3.69}, "largest_move_of_a_slab_atom_Å": 0.56, "wavenumbers_cm-1": "20 45 68 77 94 111 115 127 136 149 164 184 199 214 223 244 250 283 342 419 444 529 573 598 613 614 617 649 651 682 738 748 772 816 863 897 907 949 980 1024 1041 1044 1113 1156 1166 1171 1216 1238 1271 1285 1357 1364 1385 1390 1392 1399 1411 1437 1448 1453 2860 2879 2903 2910 2919 2933 2968 2971 2992 2995 3000 3006 3012 3071 3090", "structure_Å": "Al1 0.00 0.00 2.10; C2 -2.87 1.53 2.29; H3 -3.20 0.62 2.82; H4 -3.72 2.24 2.33; H5 -2.05 1.97 2.88; C6 -1.03 -0.90 3.54; H7 -1.91 -1.44 3.16; H8 -0.37 -1.66 4.01; H9 -1.37 -0.21 4.32; C10 0.74 3.58 4.00; H11 0.65 4.62 4.34; H12 0.39 2.94 4.82; H13 0.06 3.44 3.15; C14 2.18 3.26 3.60; H15 2.52 3.97 2.82; H16 2.86 3.43 4.45; C17 2.41 1.87 3.10; C18 1.66 0.74 3.44; H19 0.92 0.72 4.24; C20 2.21 -0.44 2.77; H21 2.10 -1.44 3.19; C22 3.49 -0.02 2.12; H23 4.35 -0.45 2.67; C24 3.47 1.50 2.20; H25 4.42 2.03 2.32; Al(s) 0.38 1.57 0.00; Al(s) -1.65 -1.53 -0.07; Al(s) 1.04 -1.17 0.10; Al(s) -2.39 1.18 0.36; Al(s) 3.85 -0.62 0.17; Al(s) 3.10 2.20 0.17"}}, "notes": ["Whatever has over nine atoms other than H is in a wider cell than the rest. Each energy is taken against its own cell's clean slab.", "Past the top further bonds part, to give Al(CH3)* + (EtCp)* + CH3*, so the path doesn't end at the equation's products, and any backward rate follows only from detailed balance.", "No barrier was sought between the gas and its adsorbed state."], "doubts": ["Some of these results are doubtful; see the notes after them."], "notes_on_the_results": {"doubts": ["Al(EtCp)(CH3)2* has a ring that lies on the slab, and holds its Al by only one carbon, so it's well on the way to splitting.", "Al(EtCp)(CH3)* has a ring that lies on the slab, and holds its Al by only one carbon, so it's well on the way to splitting.", "On a rigid slab the saddle has no imaginary mode, so its lowest one is left out of the rates."]}, "run_times": ["a search for a fragment's poses with the learned potential PET-MAD (169 atoms): 2,154 s on 16 vCPUs (AMD EPYC).", "a search for a step's saddles with the learned potential PET-MAD (169 atoms): 4,117 s on 16 vCPUs (Intel Xeon).", "rev-vdW-DF2 search for a saddle and its ends in our DFT code, with the learned potential PET-MAD choosing the steps, 2 runs (169 atoms): 1,203 to 3,834 s each on 16 vCPUs (AMD EPYC, Intel Xeon).", "rev-vdW-DF2 relaxation of a slab in our DFT code (144 atoms): 128 s on 16 vCPUs (Intel Xeon).", "rev-vdW-DF2 single point on a slab in our DFT code, with a search for lower electronic states, 2 runs (144 atoms): 99 to 707 s each on 16 vCPUs (AMD EPYC, Intel Xeon).", "r²SCAN+rVV10 single point on a slab in our DFT code, with a search for lower electronic states, 2 runs (144 to 169 atoms): 380 to 664 s each on 16 vCPUs (Intel Xeon).", "optB88-vdW single point on a slab in our DFT code, with a search for lower electronic states, 2 runs (144 to 169 atoms): 102 to 186 s each on 16 vCPUs (AMD EPYC, Intel Xeon).", "RPBE single point on a slab in our DFT code, with a search for lower electronic states, 2 runs (144 to 169 atoms): 76 to 410 s each on 16 vCPUs (AMD EPYC, Intel Xeon).", "searches for saddles and their ends with a learned potential, and not DFT (169 atoms): 32 s on one shared H100.", "a run of our DFT code that needed more memory (169 atoms): 396 s on 16 vCPUs (AMD EPYC).", "rev-vdW-DF2 single point on a slab in our DFT code, with a search for lower electronic states (169 atoms): 428 s on 32 vCPUs (AMD EPYC).", "rev-vdW-DF2 force constants of an adsorbate by finite differences in our DFT code, 5 runs (169 atoms): 1,178 to 2,434 s each on 16 vCPUs (AMD EPYC, Intel Xeon)."]}